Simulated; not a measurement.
{"formula": "CaMnF6", "space_group": "C2/m", "property": "lattice thermal conductivity", "of": {"temperature_K": 300}, "method": {"name": "harmonic phonons by finite displacements in r²SCAN+U", "program": "Our DFT code for the forces and phonopy 4.13 for the interpolation, with our own scripts for the force constants and sums", "known_error": "In our tests of r²SCAN, 11 of 136 crystals with a measured structure had an imaginary mode, and in 7 crystals whose lowest mode was at 20i to 73i cm⁻¹, VASP's lay within 9 cm⁻¹ of it."}, "notes": ["Its magnetic state has less symmetry than its space group, as has any distortion that comes with it, which can split modes, and where it makes two kinds of one named point, the softer is listed.", "The remaining notes are on the crystal's structure and ground state.", "In our tests on five chlorides and bromides, the gap in r²SCAN with a U was up to 1.5 eV too narrow. We have tested no fluoride, whose gap may be several eV too narrow.", "r²SCAN+U can choose the wrong magnetic order, or give one to a crystal that really has none."], "caution": "Some of these results are doubtful; see the notes after them.", "values": {"conductivity_W_per_m_K": null}, "structure": {"cell": {"a": 9.417, "b": 5.731, "c": 5.469, "beta": 124.72}, "sites": [["Ca", "2a", 0, 0, 0], ["Mn", "2d", 0, 0.5, 0.5], ["F", "4i", 0.2798, 0, 0.3948], ["F", "8j", 0.0558, 0.2771, 0.7746]], "relaxed_in": "r²SCAN+U (U = 1.7 eV on Mn)", "starting_structure": "a calculated one from the Alexandria database"}, "ground_state": {"method": "r²SCAN+U", "program": "our DFT code", "energy_above_hull_meV_per_atom": 6, "magnetic_order": "antiferromagnetic", "kind_of_order_is_decided_in_this_method": false}, "notes_on_the_results": {"notes": ["No conductivity was calculated, since the Boltzmann equation needs every phonon to be real.", "There are imaginary modes at 2 of the 8 wavevectors that were calculated. The lowest calculated mode is 38i cm⁻¹ at Γ. It has 100% of its kinetic energy on F. F moves furthest. So the crystal would distort at 0 K, unless zero-point motion prevents it. Heat can make such a structure stable, which harmonic phonons can't show.", "The remaining notes are on the crystal's structure and ground state.", "The crystal's relaxation moved far from the starting structure.", "The crystal lies 6 meV per atom above another structure of this formula, one from the Materials Project in space group R-3.", "The magnetic order is undecided, since the lowest states are too close to rank with confidence.", "The gap depends on the order: in r²SCAN+U and on the same k-points, another state, with a net moment of 3.0 μB per formula unit, has a gap that is 0.08 eV narrower."]}, "run_times": {"this_property": ["Our DFT code, r²SCAN+U single point, 124 runs (spin-polarised): from 8 s (16 atoms, 48 k-points) to 31 s (32 atoms, 24 k-points) on 16 vCPUs (Intel Xeon), summing to 39 min.", "Our DFT code, PBEsol+U single point (16 atoms, 36 k-points, spin-polarised): 11 s on 4 vCPUs (Intel Xeon).", "Our DFT code, PBEsol+U single point (16 atoms, 168 k-points, spin-polarised): 13 s on 16 vCPUs (Intel Xeon).", "Our DFT code, PBEsol+U relaxation (16 atoms, 36 k-points, spin-polarised, 8 steps): 16 s on 16 vCPUs (Intel Xeon).", "Our DFT code, PBEsol+U single point with band energies, 2 runs (16 atoms, 168 k-points, spin-polarised): 22 s (bands at 68 k-points) and 36 s (bands at 155 k-points) on 16 vCPUs (Intel Xeon).", "Our DFT code, PBEsol+U DFPT permittivity and Born charges with their ground state (16 atoms, 36 k-points, further k-points of its own for the field's response, spin-polarised): 36 s on 16 vCPUs (Intel Xeon).", "phonopy, phonon spectrum and thermal properties from given force constants (8 atoms): 4 s on 4 vCPUs (AMD EPYC).", "phonopy, phonon density of states from given force constants (8 atoms): 3 s on 4 vCPUs (AMD EPYC).", "Together these used 11 vCPU-hours."]}}